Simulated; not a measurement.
{"formula": "CsSH", "space_group": "I4/m", "property": "lattice thermal conductivity", "of": {"temperature_K": 600}, "method": {"name": "the phonons' Boltzmann equation with three-phonon, four-phonon and isotope scattering, and wave-like tunnelling between branches, on forces from r²SCAN+rVV10", "program": "Our DFT code, phono3py 4.13 and FourPhonon 1.3, with our own scripts for the force constants", "known_error": "In our tests near 300 K, some in PBEsol, crystals that were too anharmonic for this method or had imaginary modes came out at 0.3 to 4 times the measured value."}, "notes": ["The crystal is taken as perfectly ordered, and any mixing of its elements on one kind of site, as in a solid solution, would usually lower the conductivity, and greatly if their masses differ widely.", "An element's sites are numbered in the order in which the structure lists them.", "Wavevectors q are in the reciprocal axes of the conventional cell.", "The remaining notes are on the crystal's structure and ground state.", "The gap in r²SCAN+rVV10 is typically 20 to 30% too narrow, by our tests."], "caution": "Some of these results are doubtful; see the notes after them.", "values": {"conductivity_W_per_m_K": null}, "structure": {"cell": {"a": 8.164, "c": 9.072}, "sites": [["Cs", "4d", 0, 0.5, 0.25], ["Cs", "4e", 0, 0, 0.2317], ["H", "8h", 0.2592, 0.418, 0], ["S", "8h", 0.2519, 0.7415, 0]], "relaxed_in": "r²SCAN+rVV10", "starting_structure": "a calculated one from the Materials Project"}, "ground_state": {"method": "r²SCAN+rVV10", "program": "our DFT code", "energy_above_hull_meV_per_atom": 0, "magnetic_order": "none"}, "notes_on_the_results": {"notes": ["The conductivity isn't settled, since in displacements as large as thermal motion's at 600 K the cubic forces are 44.8% of the harmonic ones, and we trust force constants of the lattice at rest only up to 30%. The fitted force constants give no imaginary phonon.", "Its phonons' widths are on average 40.0% of their frequencies, counting none as over 100%, where we trust this perturbation theory only up to 8%. Without four-phonon scattering, whose calculated rates are unsure once they are so high, the mean width would be 9.7%. The solution itself came to 0.92 W/(m K), as a mean over directions. That and the figures below may be far off, and count as no values. In our tests, crystals that were too anharmonic mostly came out at 0.4 to 0.9 times their measured conductivities, but CuI at 4 times. The force constants were fitted to the forces in 118 randomly displaced supercells, with Born charges found by perturbation theory in our DFT code with r²SCAN.", "By direction, the solution came to 1.20 W/(m K) in the plane of a and b, and 0.37 along c.", "The heat capacity is 1.43 MJ/(m³ K). In displacements as large as classical thermal motion's, the cubic forces are 45% of the harmonic ones. The strongest bonds set that figure, which says little of a loosely held atom. Over all the modes, most of which carry little heat, the phonons' widths are on average 40.0% of their frequencies, and would be 9.7% without four-phonon scattering. Four-phonon collisions make 39% of the scattering of those that carry the heat.", "Half of the heat is carried by phonons below 27 cm⁻¹, and nine tenths below 61, in a spectrum that reaches 2508 and whose widest gap runs from 579 to 2490. Half is carried by free paths of over 7.1 nm, in modes that hold 0.56% of the heat capacity. Half is carried by phonons that are faster than 1.7 km/s, and half by those that live longer than 3.7 ps. These medians follow whichever modes still carry the heat, so more scattering can raise them. Those figures are of the mean over directions. In the worst one, half of the heat is carried by modes that hold 0.33% of the heat capacity, and the carriers' velocities have a median component that way of 1.2 km/s, and their lifetimes a median of 3.4 ps. In the best, those are 0.33%, 1.2 km/s and 4.0 ps.", "By frequency, 36% of the heat is carried below 20 cm⁻¹, and from there, in steps of 10 cm⁻¹, the shares are 20, 20, 8, 5, 5 and 1%, with 4% above 80. By branch, counted from the lowest at each wavevector, the first 6 carry 16, 33, 31, 2, 2 and 3%, and the other 30 together 13%.", "These are the 8 modes with the largest shares of the heat on this mesh of 686 wavevectors, each with its number of equivalent wavevectors, its frequency, speed and lifetime, and their joint share: branch 2 at q = (1/7, 0, 1/7), ×8, 14 cm⁻¹, 1.8 km/s, 34 ps, 9.3%; branch 3 at q = (1/7, 0, 0), ×4, 18 cm⁻¹, 3.0 km/s, 18 ps, 9.0%; branch 3 at q = (0, 0, 1/7), ×2, 17 cm⁻¹, 3.1 km/s, 20 ps, 4.6%; branch 2 at q = (1/7, 1/7, 0), ×4, 16 cm⁻¹, 1.8 km/s, 20 ps, 3.0%; branch 3 at q = (1/7, 0, 1/7), ×8, 24 cm⁻¹, 2.9 km/s, 3.4 ps, 2.6%; branch 3 at q = (2/7, 0, 0), ×4, 35 cm⁻¹, 2.7 km/s, 8.6 ps, 2.4%; branch 3 at q = (1/7, 1/7, 0), ×4, 23 cm⁻¹, 2.7 km/s, 6.5 ps, 2.1%; branch 2 at q = (1/7, 1/7, 1/7), ×8, 18 cm⁻¹, 1.8 km/s, 8.0 ps, 2.0%. The modes nearest Γ also stand for the longer waves that the mesh misses, so their shares, and those of the lowest frequencies, depend on the mesh. The four-phonon rates are sampled at random, so the lifetime and share of a mode that is scattered mostly that way can be far off.", "It would be 25% higher without four-phonon scattering, the same with one isotope of each element, and the same by relaxation times, which treat every collision as resisting the flow. Tunnelling between modes gives 69% of it, or 0.64 W/(m K), which is left out of the shares of the heat above. Our own correction for the longest sound waves, which phono3py's mesh samples poorly, gives 5% of the conductivity. In grains of 100 nm, whose walls scatter every phonon, it is 0.88 W/(m K), or 96% as much. That includes 0.64 W/(m K) of tunnelling, which was calculated again with the walls' scattering added to the modes' widths. Of the heat in those grains, tunnelling aside, half is carried below 30 cm⁻¹ and nine tenths below 63, and the lowest three branches carry 77%. With tunnelling, the conductivity within such a grain is 1.15 W/(m K) along a, 1.15 along b and 0.32 along c. Tunnelling isn't calculated again for the mean values without four-phonon scattering and with one isotope of each element, but is held at 0.64 W/(m K).", "By the fitted force constants, the lowest optical mode at Γ is 41 cm⁻¹, moving the atoms mostly perpendicular to c, with 100% of its kinetic energy on Cs (51% on Cs2 and 49% on Cs1); and the lowest mode of the waves that double the cell, at q = (1/2, 0, 1/2), is 36 cm⁻¹, moving the atoms mostly perpendicular to c, with 94% of its kinetic energy on Cs (49% on Cs1 and 45% on Cs2). Under 40 cm⁻¹ the fit can be off by tens of cm⁻¹, and can hide a weak instability. A mode can be low because its atoms are heavy, so these shares needn't show which atom is held most loosely.", "At 600 K its phonons are strongly damped. Heat then also shifts their frequencies, which is left out, and can change the value by a third or more. The widths and the four-phonon share may be too high, and the conductivity too low, since the crystal has stiff bonds, with phonons up to 2508 cm⁻¹, and where such bonds swing, as in a molecular ion, this method can overstate four-phonon scattering. Hydrogen's zero-point motion is large, and its effect on the force constants is left out. In our test, r²SCAN gave LiH 1.5 times its measured conductivity, and NaH 3 times a pressed pellet's.", "A separate calculation of its harmonic spectrum, by frozen waves, found no imaginary mode at its own wavevectors.", "The remaining notes are on the crystal's structure and ground state.", "Only estimates put some other structures of this formula higher, so one may still be lower. They rest partly on a stored DFT result in VASP's r²SCAN, shifted by a fit to the scale of our DFT code's r²SCAN+rVV10, and partly on a structure that a learned potential relaxed, and DFT didn't."]}, "run_times": {"this_property": ["Drawing of randomly displaced supercells: 1 s on 4 vCPUs (Intel Xeon).", "Our DFT code, r²SCAN+rVV10 single point, 122 runs: from 5 s (48 atoms, 4 k-points) to 19 s (60 atoms, 16 k-points) on 16 vCPUs, summing to 21 min.", "Our DFT code, r²SCAN DFPT permittivity and Born charges with their ground state (12 atoms, 3×3×3 k-mesh, further k-points of its own for the field's response): 9 s on 16 vCPUs (AMD EPYC).", "phono3py and FourPhonon, phonon Boltzmann transport with three-phonon scattering and randomly sampled four-phonon processes, after a fit of force constants to given forces (12 atoms, 686 three-phonon q-points): 2.5 min on 16 vCPUs (AMD EPYC).", "Together these used 6.2 vCPU-hours."]}}